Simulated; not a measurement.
{"film": "amorphous In–Zn oxide (In:Zn = 5:1)", "defect": "one H in an oxygen vacancy", "method": "Plane-wave PAW DFT in VASP 6.6.1, with the potentials In_d, Ga_d_GW, Zn, O and H, at 450 eV, in a periodic amorphous cell of about 72 metal atoms, made self-consistent at the one k-point (¼, ¼, ¼). Each run begins with a rough one in PBEsol, which in a charged cell gives a BRMIX warning, as it starts from neutral atoms. Every run is a single point at a structure that r²SCAN relaxed in our DFT code, in a cell that a learned potential had quenched. A defect's structure is a minimum from a search about one site. It needn't be the lowest there, nor its charge the stable one. The cell has one defect for about 100 O, and a uniform background cancels any charge. Its O are matched to the perfect film's by the least movement, which also names any vacant site, and a distance from the defect is from the nearest of that site and its H. r²SCAN and LAK are meta-GGAs, and HSE06 is a screened hybrid. A shift is a core electron's binding energy, as XPS sees it, less its element's mean in the perfect cell. An initial-state shift has no hole, and is that of the depth of r²SCAN's 1s level, for the metals too. A shift with the hole comes from the cost in total energy of taking an electron from one atom's O 1s, In 3d, Ga 2p or Zn 2p shell and out of the cell, while the valence electrons relax, without spin, and the atoms and the other core electrons are held. That cost less the 1s level's depth is set against its mean over eight O, or two atoms of that metal, drawn at random from the perfect cell, and the difference is added to the initial-state shift. A defect's cell is aligned with the perfect one on the levels of the half of the atoms that lie furthest from the defect. The atoms described are any hydroxyl's O, the nearest metal to any H on metal and, where electrons are trapped, the nearby metal or pair of metals whose spheres gain most s electrons in r²SCAN. Beside an H, those must also match the metals that hold the electrons in our DFT code. If that leaves no O or no metal, the most changed one is added, which is that within 4 Å whose 1s level the defect moves most, up or down. In, Ga and Zn count as bonded to O within 2.65, 2.35 and 2.5 Å, and to H within 2.45, 2.2 and 2.25, and H to O within 1.3.", "film's_making": "The film is modelled by 7 cubic, periodic and stoichiometric cells of 174 atoms, with no surface and no hydrogen of their own. A learned potential cooled each from a melt, at 30 K/ps from 1,900 to 700 K, at no pressure. Most compositions were cooled more slowly, but those like this one then tend to crystallise. 1 more of this film's cells was dropped for beginning to crystallise. r²SCAN relaxed the cells to zero pressure, though a cube keeps a shear stress of about 1 GPa, and aged them: it put a vacancy (neutral, and +2) or a proton at each O, or a hydride beside each metal atom, relaxed, undid that and relaxed again, and kept any form that was over 0.04 eV lower with no O–O or metal–metal bond. A wider search can still find lower ones. A sputtered or ALD film isn't made so, and its structure may differ.", "known_errors": "An initial-state shift can have the wrong sign beside a defect: in our first 450 or so defects, r²SCAN's hole added 0.4 to 1.0 eV at a hydroxyl, and took 0.3 to 1.0 eV from a metal with trapped electrons, 0.2 ± 0.1 from a hydride's metal and 0.1 ± 0.2 from an O beside a vacancy. Beside a charged defect that was alone, with no free carriers, the shifts would be roughly 0.2 eV higher for each positive charge and lower for each negative one, which can be 100% of them, and that isn't added. The few drawn atoms leave the zero of the shifts with a hole unsure by about 0.04 eV, or 8% of a shift of 0.5 eV. In five defects' cells, a cutoff of 600 eV or four k-points moved r²SCAN's shifts by at most 0.01 eV, or 2% of their mean size. Between gases, such shifts were within about 5% of those of PySCF with all electrons, though each metal had only two or three gases. No larger cell was tried, and no second code has repeated a film.", "lab_check": "Against hydroxyls' measured O 1s shifts in eight crystalline hydroxides and oxyhydroxides, r²SCAN's were 14% (0.16 eV) off on average, mostly too small, which passes our bar of 25%. LAK's and HSE06's were 12% off. In amorphous InGaZnO₄, ZnGa₂O₄ and ZnAl₂O₄, seven separations of O 1s from a metal's line, less the same in that metal's own oxide, were 92% (0.23 eV) off in r²SCAN, which misses that bar, though the sources themselves scatter by 0.1 to 0.3 eV. The shifts of metal–metal bonds in GaSe and InSe had the right sign and were 33% too small, but are too few for a test. No shift at a vacancy or a hydride was checked.", "series": "XPS shifts: single H atoms in oxygen vacancies in amorphous In–Zn oxide (In:Zn = 5:1)", "cell": {"name": "cell 3, site 139", "atoms_with_no_defect": "In60 Zn12 O102", "side_Å": 13.24, "film's_density_g/cm³": 6.63}, "charge": "+1", "hydrogen_is": "H on metal", "metals_about_the_vacant_site_in_the_perfect_film": "In3Zn", "atoms_within_4_Å_of_the_defect_or_described_below,_by_their_numbers_in_this_cell,_xyz_in_Å": "the vacant site: 0.01 0.20 -0.16; H 173: 0.00 0.00 0.00; In 47: 0.42 -1.10 1.48; In 22: -1.23 -1.30 -1.15; In 20: 1.13 0.92 -2.34; O 159: -0.78 -2.57 0.44; O 97: 2.58 1.03 -0.60; O 170: -0.81 -0.04 -2.80; O 119: 1.88 -2.23 0.43; O 96: 1.95 0.04 2.36; O 84: -2.94 -0.10 -1.02; O 151: -0.27 2.45 -2.32; O 146: -2.52 0.45 1.92; O 80: -0.69 3.04 1.21; Zn 65: -2.45 2.13 0.98; In 50: 2.53 1.81 1.44; In 23: 3.11 -1.15 -0.91; O 123: 0.08 -2.56 -2.36; In 3: -2.44 1.41 -2.58; O 81: -0.44 -1.68 3.26; In 29: -0.75 3.78 -0.77; O 72: 2.45 -0.63 -2.84; O 113: -2.63 2.76 -0.89; Zn 69: -2.29 -1.47 2.71; In 4: 0.95 -3.78 -0.77", "atoms": [{"line": "O 1s of atom 80", "is": "the most changed O within 4 Å", "neighbours_(and_how_many_O_each_metal_has)": "Zn at 2.00 Å (4 O), In at 2.10 Å (6 O), In at 2.12 Å (5 O)", "from_the_defect_Å": 3.22, "in_the_perfect_film": "Zn at 2.07 Å (4 O), In at 2.20 Å (5 O), In at 2.21 Å (6 O), In at 2.27 Å (5 O)", "moved_from_there_Å": 0.62, "initial-state_shift_in_r²SCAN_eV": 0.08, "of_which_the_change_from_the_perfect_film_eV": -0.36, "shift_with_the_hole_eV": {"r²SCAN": 0.0, "LAK": 0.03, "HSE06": 0.0}}, {"line": "In 3d of atom 47", "is": "the nearest metal to an H on metal", "neighbours": "O at 2.06, 2.11, 2.13 and 2.17 Å; H at 1.89 Å; nearest metal Zn at 2.99 Å", "from_the_defect_Å": 1.89, "in_the_perfect_film": "O at 2.07, 2.10, 2.11, 2.13 and 2.16 Å; nearest metal Zn at 3.02 Å", "moved_from_there_Å": 0.09, "initial-state_shift_in_r²SCAN_eV": 0.29, "of_which_the_change_from_the_perfect_film_eV": 0.29, "shift_with_the_hole_eV": {"r²SCAN": 0.17, "LAK": 0.15, "HSE06": 0.2}}], "other_atoms_within_4_Å": {"columns": "the atom (and its neighbours), its distance from the defect in Å, its initial-state shift in r²SCAN, and the change in that from the perfect film, in eV", "rows": ["In 22 (5 O and 1 H, was 6 O) 2.12 -0.07 0.32", "In 20 (5 O, was 6 O) 2.56 0.39 0.24", "O 159 (In4) 2.73 -0.23 -0.04", "O 97 (In4) 2.74 0.53 0.09", "O 170 (In4) 2.78 0.07 0.12", "O 119 (In4) 2.95 0.51 0.04", "O 96 (In3) 3.06 0.38 0.10", "O 84 (In4) 3.09 -0.17 0.08", "O 151 (In4) 3.13 -0.26 0.13", "O 146 (InZn3) 3.21 0.02 -0.07", "Zn 65 (4 O) 3.32 0.26 0.21", "In 50 (5 O) 3.39 0.71 0.16", "In 23 (6 O) 3.44 0.21 0.04", "O 123 (In4) 3.49 -0.23 -0.12", "In 3 (7 O) 3.64 -0.16 0.02", "O 81 (In2Zn) 3.70 0.21 -0.01", "In 29 (5 O) 3.71 -0.18 -0.14", "O 72 (In4) 3.72 0.06 0.09", "O 113 (In3Zn) 3.75 -0.14 -0.01", "Zn 69 (4 O) 3.84 0.15 0.06", "In 4 (6 O) 3.97 0.51 0.02"]}, "initial-state_shifts_in_r²SCAN_of_the_cell's_101_O": {"mean_change_from_the_perfect_film_of_the_13_within_4_Å_eV": 0.0, "greatest_eV": {"here": 0.69, "at_the_same_sites_in_the_perfect_film": 0.75}, "number_over_+0.8_eV": {"here": 0, "at_the_same_sites_in_the_perfect_film": 0}}, "rough_addition_to_the_shifts_beside_the_defect_if_it_were_alone,_with_no_background_or_free_carriers,_as_a_point_charge_in_the_film's_calculated_static_permittivity_eV": 0.16, "mean_seconds_for_one_hole_on_16_vCPUs,_with_the_last_two_starting_from_r²SCAN's_orbitals": {"the start in PBEsol": 246, "r²SCAN": 413, "LAK": 545, "HSE06": 2516}, "run_times": ["r²SCAN ground state, with core levels and field gradients, in VASP, 2 runs (174 atoms): 604 to 674 s each on 16 vCPUs (AMD EPYC).", "single points with a core hole in r²SCAN, then LAK, then HSE06, in VASP, 2 runs (174 atoms): 3,450 to 3,993 s each on 16 vCPUs (AMD EPYC).", "LAK ground state, with core levels and field gradients, in VASP (174 atoms): 744 s on 16 vCPUs (Intel Xeon).", "HSE06 ground state, with core levels and field gradients, in VASP (174 atoms): 1,986 s on 16 vCPUs (Intel Xeon)."]}